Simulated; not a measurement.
{"material": "amorphous SiO₂/largely crystalline HfO₂ with an oxide layer of 50% Ce and 50% Dy", "family": "dipole layers between amorphous silica and largely crystalline hafnia", "design": {"dopant": "Ce", "codopant": "Dy", "share": 50}, "added_cations_1e14_per_cm2": {"Ce": 3.63, "Dy": 3.63}, "method": "Learned potentials made this structure. NEP89 quenched the two films, and PET-MAD relaxed them, and then, with every mass set to 25 u, melted the middle of the stack at 5000 K, held it at 3200 K for 4.5 ps, cooled it to 1400 K in 9 ps and then to 100 K, and relaxed it. r²SCAN in our DFT code at 500 eV (PAW, Γ point, dipole correction) then relaxed it for up to 12 steps, towards 0.12 eV/Å. Atoms tagged 0 stayed where the potentials put them, and those tagged 2 moved as one body. The undoped stacks' and crystalline oxides' values were calculated beforehand in our DFT code, with the same PAW files. A threshold shift is the vacuum step of a blank, which is the same stack with a layer of HfO₂, less this stack's. The learned potential is poor for open 4f shells, so it melted Y in place of Dy, and only the DFT relaxation tells the two apart. There Dy is trivalent, with its 4f electrons held in the core, so their levels are left out of the gap.", "check_against_measurements": "This method missed its check: for six elements, differences between mean shifts were 0.32 V off, where 0.25 was allowed and predicting no change gives 0.44. That supports a large change's direction, and not its size. The other quantities are unchecked. No measured shift was compared for Ce. Measured with Dy alone, in other stacks: about −0.25 V from a 1 nm cap, of which an unknown share reached the interface (Van Elshocht et al., Journal of Vacuum Science and Technology B 27, 209, 2009).", "limits": "There is no silicon channel, gate metal or fixed charge, and the layer was put at the interface by hand. The potentials have no explicit long-range electrostatics. PET-MAD's energies favour large dipoles more than r²SCAN's do, so it probably exaggerates differences between layers. The slab's free faces can set its gap. The melt's height is fixed by an assumed volume for each oxide, which the added thickness mostly repeats.", "note": "This is one small glass. Its step scatters from glass to glass by 0.6 to 1.2 V, depending on the layer, so only the mean of many is a prediction. A state's shares are as our DFT code divides it among the atoms, and another division would give other shares.", "caution": "Some of these results are doubtful; see the notes after them.", "zero_of_the_shifts": "The blank only adds HfO₂ to HfO₂, which should shift nothing, yet its vacuum step lies 0.26 ± 0.05 V from that of the stack with no layer, for an unknown cause. So the zero of these shifts is unsure by about that much, and those from the blank were mostly more negative than the measured ones.", "threshold_shift_of_all_cells_V": {"mean": -0.493, "standard_error": 0.064, "cells": 121, "mean_from_the_stack_with_no_layer": -0.224}, "r2SCAN": {"vacuum_step_hafnia_less_silica_eV": -2.032, "slab_gap_eV": 1.625, "highest_filled_state_shares": {"O": 0.94, "Si": 0.03, "Hf": 0.0, "Dy": 0.03, "Ce": 0.0}, "lowest_empty_state_shares": {"O": 0.04, "Si": 0.0, "Hf": 0.0, "Dy": 0.0, "Ce": 0.96}, "threshold_shift_V": 0.65, "largest_force_left_eV_per_angstrom": 0.105, "dopants": {"Ce": {"effective_coordination_number": 4.16, "oxygen_bond_angstrom": 2.172, "share_of_its_oxygens_on_Si": 0.41, "share_of_its_oxygens_on_Hf": 0.53}, "Dy": {"effective_coordination_number": 5.13, "oxygen_bond_angstrom": 2.236, "share_of_its_oxygens_on_Si": 0.58, "share_of_its_oxygens_on_Hf": 0.47}}, "Si_O_Si_bridges": 38, "oxygens_on_one_Si": 20, "O_O_bonds": 0}, "structure_from_the_learned_potentials": {"cell_angstrom": [10.5, 10.5, 29.0], "elements": "O O O O O O O O Si O Si O O O Si O Si O O Si O Si O O Si Si Si O O O Si O O O Si O Si O O O Si O O O O O O O O Si Si Si Si O Si O O O O Si O O Si O Si O Si O O O Si Si Hf O O Hf Hf O O O O Hf O O O O O Hf O Hf O O O O Hf O O Hf O Hf O Hf O O O O O O Hf O O O O Hf Hf Hf O Hf O O Hf O O O Hf O Hf O O O Hf Hf O O Hf O Hf O O O Hf O Hf O O Dy O O Ce Ce O O Ce O O O O O O Dy Dy O O Dy O Ce", "tags": "0010101011011011001010000001111001010101011010001010001011110011101010112121222212122121111211212112121222112222121121221121221221221121111212111111111111111111111111", "positions_angstrom": [[5.346, 7.885, 5.375], [6.791, 5.822, 5.776], [9.221, 1.684, 9.77], [0.037, 2.566, 6.591], [8.547, 7.249, 11.205], [3.437, 4.273, 8.01], [1.699, 4.347, 15.138], [1.665, 0.792, 5.623], [7.336, 8.829, 14.04], [7.604, 2.257, 14.896], [1.586, 2.216, 6.385], [6.994, 4.712, 9.558], [0.716, 0.015, 10.941], [2.336, 8.826, 7.121], [7.847, 0.698, 9.405], [2.133, 3.699, 10.075], [7.77, 0.373, 6.224], [4.191, 5.452, 5.752], [1.73, 5.89, 18.044], [1.474, 7.513, 7.598], [7.079, 4.021, 12.125], [8.383, 5.905, 6.045], [7.542, 0.557, 7.819], [5.347, 9.317, 7.572], [9.937, 8.491, 5.835], [5.214, 8.133, 8.686], [2.143, 9.734, 5.76], [3.075, 6.024, 10.96], [6.723, 8.51, 12.549], [3.91, 8.208, 9.632], [9.688, 0.511, 10.925], [5.153, 6.782, 7.771], [8.458, 3.424, 7.91], [4.694, 4.051, 11.234], [2.932, 2.97, 8.825], [7.036, 7.765, 15.24], [5.375, 6.476, 6.174], [9.251, 1.268, 12.25], [8.534, 5.994, 7.67], [3.191, 0.128, 11.976], [9.028, 3.075, 6.412], [5.399, 1.991, 13.641], [9.584, 4.746, 9.953], [8.937, 9.77, 5.925], [1.931, 8.294, 11.406], [9.098, 7.178, 5.298], [3.725, 9.862, 5.319], [1.899, 6.135, 6.818], [8.659, 9.944, 10.187], [8.52, 4.809, 8.781], [6.974, 7.637, 11.189], [2.922, 4.879, 6.579], [5.168, 9.394, 5.943], [10.449, 7.977, 7.29], [2.942, 9.137, 16.75], [0.84, 8.941, 5.056], [6.455, 8.245, 9.747], [10.258, 3.739, 13.435], [3.114, 7.991, 15.671], [3.048, 4.445, 11.203], [6.382, 10.398, 5.51], [2.355, 1.893, 7.772], [1.827, 9.848, 11.965], [4.034, 2.103, 9.574], [6.282, 1.24, 14.78], [8.192, 1.866, 5.716], [6.206, 4.785, 10.972], [2.261, 3.598, 5.787], [1.574, 7.175, 9.147], [8.988, 4.465, 5.561], [2.674, 7.418, 10.292], [1.217, 4.479, 13.605], [3.919, 2.486, 23.519], [9.269, 7.835, 20.035], [2.63, 4.239, 23.889], [8.399, 6.397, 15.824], [1.253, 4.238, 22.419], [0.131, 9.488, 22.122], [7.911, 5.981, 21.928], [7.905, 9.483, 21.928], [4.509, 6.269, 17.671], [3.915, 9.486, 23.519], [4.451, 5.68, 14.098], [5.384, 5.987, 22.121], [5.07, 7.736, 23.94], [7.08, 4.318, 20.175], [2.657, 9.486, 21.936], [9.523, 2.709, 15.225], [1.518, 7.587, 20.265], [0.394, 4.294, 18.059], [1.57, 2.575, 18.191], [7.875, 7.735, 23.88], [6.674, 0.692, 20.24], [7.092, 4.839, 15.886], [1.252, 7.739, 22.421], [1.51, 0.798, 20.188], [2.624, 0.736, 23.89], [5.654, 0.635, 18.116], [4.161, 7.613, 19.86], [3.921, 5.986, 23.517], [9.182, 0.812, 20.112], [6.504, 4.238, 22.414], [1.931, 8.702, 17.976], [10.316, 7.739, 23.944], [5.071, 4.237, 23.941], [2.627, 7.739, 23.892], [1.545, 4.293, 20.265], [9.601, 2.963, 18.993], [9.164, 9.486, 23.512], [2.661, 5.99, 21.935], [0.133, 2.489, 22.123], [5.38, 9.488, 22.124], [7.148, 6.414, 18.078], [9.166, 2.487, 23.512], [5.61, 7.776, 18.474], [0.056, 1.101, 18.644], [5.067, 0.738, 23.943], [2.801, 2.603, 19.79], [7.874, 0.739, 23.876], [10.314, 0.737, 23.94], [0.215, 7.644, 18.526], [9.785, 5.696, 18.957], [7.877, 4.24, 23.889], [6.744, 7.762, 20.259], [6.497, 0.738, 22.411], [7.908, 2.495, 21.928], [8.236, 9.547, 19.804], [0.136, 5.989, 22.128], [10.318, 4.236, 23.942], [8.977, 8.972, 13.986], [1.25, 0.738, 22.419], [9.165, 5.985, 23.514], [2.216, 10.441, 16.168], [9.762, 4.318, 16.427], [6.5, 7.738, 22.41], [4.343, 9.358, 17.677], [2.906, 5.952, 19.721], [9.904, 7.42, 16.702], [9.959, 9.63, 18.446], [2.659, 2.484, 21.937], [8.094, 6.153, 19.868], [5.381, 2.488, 22.123], [7.878, 2.413, 19.863], [8.976, 6.192, 13.989], [6.732, 2.361, 18.222], [4.814, 1.442, 11.393], [5.542, 1.099, 16.217], [6.006, 6.326, 11.386], [10.095, 7.42, 12.665], [5.819, 4.404, 17.677], [1.106, 6.052, 13.198], [4.598, 3.968, 16.147], [3.255, 5.822, 15.659], [6.614, 1.133, 10.292], [6.714, 10.263, 14.376], [4.03, 4.189, 19.446], [4.036, 1.052, 19.241], [9.81, 1.344, 16.754], [0.31, 1.392, 14.455], [9.097, 3.322, 11.524], [5.915, 4.138, 14.16], [6.873, 9.485, 18.255], [1.048, 9.417, 13.349], [2.937, 9.491, 19.775], [2.401, 3.92, 12.594], [0.236, 10.114, 15.264]]}, "structure_after_r2SCAN": {"cell_angstrom": [10.5, 10.5, 29.0], "elements": "O O O O O O O O Si O Si O O O Si O Si O O Si O Si O O Si Si Si O O O Si O O O Si O Si O O O Si O O O O O O O O Si Si Si Si O Si O O O O Si O O Si O Si O Si O O O Si Si Hf O O Hf Hf O O O O Hf O O O O O Hf O Hf O O O O Hf O O Hf O Hf O Hf O O O O O O Hf O O O O Hf Hf Hf O Hf O O Hf O O O Hf O Hf O O O Hf Hf O O Hf O Hf O O O Hf O Hf O O Dy O O Ce Ce O O Ce O O O O O O Dy Dy O O Dy O Ce", "tags": "0010101011011011001010000001111001010101011010001010001011110011101010112121222212122121111211212112121222112222121121221121221221221121111212111111111111111111111111", "positions_angstrom": [[5.346, 7.885, 5.375], [6.791, 5.822, 5.776], [9.517, 1.706, 9.578], [0.037, 2.566, 6.591], [8.582, 7.313, 11.046], [3.437, 4.273, 8.01], [1.366, 4.65, 15.23], [1.665, 0.792, 5.623], [7.369, 9.187, 13.766], [7.664, 2.602, 14.356], [1.586, 2.216, 6.385], [6.951, 4.766, 9.44], [1.008, -0.023, 10.595], [2.336, 8.826, 7.121], [8.066, 0.811, 9.329], [2.163, 3.602, 10.151], [7.77, 0.373, 6.224], [4.191, 5.452, 5.752], [1.87, 6.449, 17.496], [1.474, 7.513, 7.598], [7.088, 4.135, 12.001], [8.383, 5.905, 6.045], [7.542, 0.557, 7.819], [5.347, 9.317, 7.572], [9.937, 8.491, 5.835], [5.214, 8.133, 8.686], [2.143, 9.734, 5.76], [3.035, 6.009, 10.873], [6.739, 8.635, 12.368], [3.921, 8.214, 9.624], [10.003, 0.535, 10.69], [5.153, 6.782, 7.771], [8.458, 3.424, 7.91], [4.686, 4.137, 11.232], [2.932, 2.97, 8.825], [7.065, 8.29, 15.086], [5.375, 6.476, 6.174], [9.696, 1.236, 12.087], [8.534, 5.994, 7.67], [3.429, 0.151, 11.784], [9.028, 3.075, 6.412], [5.309, 2.34, 13.334], [9.558, 4.709, 9.965], [8.937, 9.77, 5.925], [2.063, 8.309, 11.436], [9.098, 7.178, 5.298], [3.725, 9.862, 5.319], [1.899, 6.135, 6.818], [8.833, 10.02, 10.088], [8.52, 4.809, 8.781], [7.015, 7.686, 11.084], [2.922, 4.879, 6.579], [5.168, 9.394, 5.943], [10.449, 7.977, 7.29], [3.066, 9.736, 16.248], [0.84, 8.941, 5.056], [6.489, 8.311, 9.671], [10.148, 4.217, 13.168], [3.36, 8.624, 15.154], [3.025, 4.465, 11.231], [6.382, 10.398, 5.51], [2.355, 1.893, 7.772], [2.041, 9.925, 11.763], [4.144, 2.166, 9.482], [6.328, 1.623, 14.356], [8.192, 1.866, 5.716], [6.205, 4.853, 10.855], [2.261, 3.598, 5.787], [1.542, 7.229, 9.164], [8.988, 4.465, 5.561], [2.689, 7.426, 10.264], [1.124, 4.787, 13.605], [4.124, 3.07, 22.982], [9.439, 8.38, 19.523], [2.835, 4.823, 23.352], [8.38, 6.796, 15.603], [1.458, 4.822, 21.882], [0.336, 10.072, 21.585], [8.116, 6.565, 21.391], [8.11, 10.067, 21.39], [4.532, 6.846, 17.277], [4.12, 10.07, 22.982], [4.285, 6.176, 13.682], [5.589, 6.571, 21.584], [5.274, 8.32, 23.403], [7.253, 4.884, 19.664], [2.862, 10.07, 21.399], [9.408, 3.281, 14.974], [1.706, 8.154, 19.736], [0.566, 4.845, 17.39], [1.714, 3.121, 17.67], [8.08, 8.319, 23.343], [6.868, 1.269, 19.708], [6.943, 5.279, 15.387], [1.457, 8.323, 21.884], [1.676, 1.374, 19.683], [2.829, 1.32, 23.353], [5.832, 1.192, 17.729], [4.355, 8.23, 19.388], [4.126, 6.57, 22.98], [9.351, 1.375, 19.59], [6.709, 4.822, 21.877], [2.112, 9.155, 17.454], [10.521, 8.323, 23.407], [5.276, 4.821, 23.404], [2.832, 8.323, 23.355], [1.751, 4.889, 19.732], [9.825, 3.545, 18.506], [9.369, 10.07, 22.974], [2.866, 6.574, 21.398], [0.338, 3.072, 21.586], [5.585, 10.072, 21.587], [7.244, 6.885, 17.568], [9.371, 3.071, 22.975], [5.75, 8.345, 17.952], [0.224, 1.663, 18.145], [5.272, 1.321, 23.406], [2.927, 3.177, 19.274], [8.079, 1.323, 23.339], [10.519, 1.321, 23.403], [0.366, 8.172, 18.022], [9.981, 6.225, 18.463], [8.082, 4.824, 23.352], [6.932, 8.316, 19.713], [6.702, 1.322, 21.874], [8.113, 3.079, 21.391], [8.428, 10.1, 19.274], [0.341, 6.573, 21.59], [10.523, 4.82, 23.405], [9.002, 9.332, 13.65], [1.455, 1.322, 21.882], [9.37, 6.569, 22.977], [2.21, 11.008, 15.776], [9.444, 4.918, 16.146], [6.705, 8.322, 21.873], [4.459, 9.958, 17.216], [3.095, 6.554, 19.164], [9.988, 7.857, 16.248], [10.149, 10.169, 17.938], [2.864, 3.068, 21.4], [8.279, 6.691, 19.338], [5.586, 3.072, 21.586], [8.085, 3.013, 19.319], [8.908, 6.609, 13.733], [6.872, 2.951, 17.722], [5.019, 1.509, 11.231], [5.683, 1.56, 15.818], [6.024, 6.391, 11.308], [10.123, 7.674, 12.49], [5.792, 4.92, 17.228], [1.227, 6.4, 13.375], [4.43, 4.529, 15.757], [3.151, 6.464, 15.23], [7.018, 1.497, 10.326], [6.72, 10.661, 13.846], [4.203, 4.746, 18.955], [4.197, 1.644, 18.787], [9.703, 1.879, 16.392], [0.403, 2.117, 14.252], [9.005, 3.224, 11.426], [5.656, 4.533, 13.801], [7.039, 10.032, 17.755], [1.151, 9.739, 13.125], [3.08, 10.058, 19.235], [2.356, 4.154, 12.686], [0.207, 10.747, 14.759]]}, "notes_on_the_results": {"known_limit": "Where our DFT code holds a lanthanide's 4f shell in the core, it uses pslibrary's PAW files with an added f projector. That projector was set by agreement with VASP, so a repeat in VASP isn't wholly independent. "}, "run_times": ["melt and quench of 2 cells with the learned potential PET-MAD, 64 runs (166 atoms): 2,069 to 6,482 s each on 4 vCPUs (AMD EPYC, Intel Xeon).", "r²SCAN relaxation in our DFT code, 128 runs (166 atoms): 449 to 12,205 s each on 16 vCPUs (AMD EPYC, Intel Xeon).", "HSE06 single point in our DFT code, 3 runs (166 atoms): 586 to 864 s each on 16 vCPUs (AMD EPYC, Intel Xeon)."]}